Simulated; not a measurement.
{"formula": "HgCo2S4", "space_group": "Fd-3m", "property": "Bader charges", "method": {"name": "r²SCAN, with Bader's analysis of the density", "program": "our DFT code", "known_error": "In our tests on over 100 crystals, our DFT code's and VASP's mean charges of an element differed by 0.01 e in the median, and by about 0.3 e at most, in perchlorates, where our DFT code's match a calculation with all the electrons."}, "notes": ["A Bader charge is not an oxidation state: in a salt it's usually smaller, and in an alloy it also counts how the atoms share the space.", "Our own script averages the atoms' charges, and gives any maximum of the density on a bond between two like atoms of a non-metal or metalloid to those atoms.", "The values leave out spin–orbit coupling."], "caution": "The crystal's structure or ground state is in some doubt; see the notes after the results.", "structure": {"origin_choice": 2, "cell": {"a": 9.853}, "sites": [["Hg", "8a", 0.125, 0.125, 0.125], ["Co", "16d", 0.5, 0.5, 0.5], ["S", "32e", 0.2703, 0.2703, 0.2703]], "relaxed_in": "r²SCAN", "starting_structure": "a calculated one, made by putting other elements into a structure from the Materials Project or the Crystallography Open Database and relaxing it with the learned potential PET-OMat"}, "values": {"mean_charges_e": {"Hg": 0.54, "Co": 0.82, "S": -0.55}, "mean_basin_volumes_Å3": {"Hg": 23.1, "Co": 9.6, "S": 19.3}}, "ground_state": {"method": "r²SCAN", "program": "our DFT code", "energy_above_hull_meV_per_atom": 21, "magnetic_order": "none"}, "notes_on_the_results": {"notes": ["The remaining notes are on the crystal's structure and ground state.", "Without spin–orbit coupling, a narrow gap in r²SCAN of a compound of Sb, Te, Hg or Tl can be too wide as well as too narrow."]}, "run_times": {"this_property": ["Our DFT code, r²SCAN single point with Bader charges (14 atoms, 6×6×6 k-mesh): 16 s on 4 vCPUs (AMD EPYC)."]}}